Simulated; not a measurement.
{"formula": "LaNbIr2Al", "space_group": "I-4m2", "property": "Bader charges", "method": {"name": "r²SCAN, with Bader's analysis of the density", "program": "our DFT code", "known_error": "In our tests on over 100 crystals, our DFT code's and VASP's mean charges of an element differed by 0.01 e in the median, and by about 0.3 e at most, in perchlorates, where our DFT code's match a calculation with all the electrons."}, "notes": ["A Bader charge is not an oxidation state: in a salt it's usually smaller, and in an alloy it also counts how the atoms share the space.", "Our own script averages the atoms' charges, and gives any maximum of the density on a bond between two like atoms of a non-metal or metalloid to those atoms.", "Electrons between the atoms, as in an electride, count as an atom's unless the density has a maximum there.", "The values leave out spin–orbit coupling."], "values": {"mean_charges_e": {"La": 1.56, "Nb": 1.15, "Ir": -2.26, "Al": 1.81}, "mean_basin_volumes_Å3": {"La": 20.8, "Nb": 15.1, "Ir": 28.3, "Al": 7.2}}, "structure": {"cell": {"a": 4.23, "c": 11.151}, "sites": [["La", "2a", 0, 0, 0], ["Nb", "2c", 0, 0.5, 0.25], ["Ir", "4e", 0, 0, 0.384], ["Al", "2d", 0, 0.5, 0.75]], "relaxed_in": "r²SCAN", "starting_structure": "a calculated one from the Alexandria database"}, "ground_state": {"method": "r²SCAN", "program": "our DFT code", "energy_above_hull_meV_per_atom": 9, "magnetic_order": "none"}, "run_times": {"this_property": ["Our DFT code, r²SCAN single point with Bader charges (5 atoms, 864 k-points): 24 s on 4 vCPUs (AMD EPYC)."]}}